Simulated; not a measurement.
{"series": "dissociative adsorption, as the cover of the other sites changes (reaction: SiH₂Cl₂(g) → SiHCl₂* + H*; crystal: Si; face: (001)-2×1 with rebonded SB steps; at two neighbouring rebonded atoms at a step's foot (bare Si and bare Si))", "what_changes": "the cover of the other sites", "about": "These values are gathered from the members' own records, and the series may have further members that aren't given here. A pair of members is compared in the methods that have both. The methods disagree on it if two put it in opposite orders, each by more than any stated margin, and it's otherwise too close to tell if one is within that margin. Signs are counted likewise. A percentage is null where the mean size is within the margin. Agreement between methods doesn't show that they're right.", "quantities": [{"quantity": "the barrier from the lowest earlier minimum on the surface to the saddle, in eV", "methods_and_checks": ["Plane-wave PAW DFT on slabs in the DFT code, with no zero-point terms. A learned potential proposed the structures, r²SCAN+rVV10 converged them, and any other method is a single point on those. This sort of step missed our check against measurements. Against 3 measured activation energies of hydrides' and HCl's sticking on Si(001) and Ge(001), with zero-point terms added and the lowest of our mechanisms for each, r²SCAN+rVV10 was off by 0.33 eV on average (98% of their mean size), and too low in each. On the same structures the error was 0.26 eV (77%) in HSE06-D3(BJ), 0.21 eV (62%) in rev-vdW-DF2, 0.19 eV (57%) in RPBE. An apparent activation energy of sticking is only a rough measure of the saddle's energy from the gas. RPBE has no dispersion term, so can put a state that dispersion binds, as it does a large adsorbed molecule, far too high. The methods' agreement is therefore also counted without it."], "members": [{"member": "H", "note": "Its own record lists a doubt.", "r²SCAN+rVV10": 0.05, "HSE06-D3(BJ)": 0.02, "rev-vdW-DF2": -0.08, "RPBE": 0.0}, {"member": "none", "note": "Its own record lists a doubt.", "r²SCAN+rVV10": 0.21, "HSE06-D3(BJ)": 0.21, "rev-vdW-DF2": 0.24, "RPBE": 0.08}], "agreement": {"margin": 0.03, "all methods but RPBE": {"on_each_member's_sign": {"agree": 1, "disagree": 1}, "on_each_pair's_order": {"agree": 1, "disagree": 0}}, "all methods": {"on_each_member's_sign": {"agree": 1, "disagree": 1}, "on_each_pair's_order": {"agree": 1, "disagree": 0}}, "HSE06-D3(BJ) against r²SCAN+rVV10": {"on_each_member's_sign": {"agree": 1, "disagree": 0, "too_close_to_tell": 1}, "on_each_pair's_order": {"agree": 1, "disagree": 0}, "mean_difference": -0.015, "mean_absolute_difference_as_percent_of_the_mean_size": 11.5, "mean_absolute_difference_in_changes_between_members_as_percent_of_their_mean_size": 18.8}, "rev-vdW-DF2 against r²SCAN+rVV10": {"on_each_member's_sign": {"agree": 1, "disagree": 1}, "on_each_pair's_order": {"agree": 1, "disagree": 0}, "mean_difference": -0.05, "mean_absolute_difference_as_percent_of_the_mean_size": 61.5, "mean_absolute_difference_in_changes_between_members_as_percent_of_their_mean_size": 100.0}, "RPBE against r²SCAN+rVV10": {"on_each_member's_sign": {"agree": 1, "disagree": 0, "too_close_to_tell": 1}, "on_each_pair's_order": {"agree": 1, "disagree": 0}, "mean_difference": -0.09, "mean_absolute_difference_as_percent_of_the_mean_size": 69.2, "mean_absolute_difference_in_changes_between_members_as_percent_of_their_mean_size": 50.0}}}, {"quantity": "the largest rise on the whole way from the reactants to the products, any desorption included, in eV", "methods_and_checks": ["Plane-wave PAW DFT on slabs in the DFT code, with no zero-point terms. A learned potential proposed the structures, r²SCAN+rVV10 converged them, and any other method is a single point on those. This sort of step missed our check against measurements. Against 3 measured activation energies of hydrides' and HCl's sticking on Si(001) and Ge(001), with zero-point terms added and the lowest of our mechanisms for each, r²SCAN+rVV10 was off by 0.33 eV on average (98% of their mean size), and too low in each. On the same structures the error was 0.26 eV (77%) in HSE06-D3(BJ), 0.21 eV (62%) in rev-vdW-DF2, 0.19 eV (57%) in RPBE. An apparent activation energy of sticking is only a rough measure of the saddle's energy from the gas. RPBE has no dispersion term, so can put a state that dispersion binds, as it does a large adsorbed molecule, far too high. The methods' agreement is therefore also counted without it."], "members": [{"member": "H", "note": "Its own record lists a doubt.", "r²SCAN+rVV10": 0.05, "HSE06-D3(BJ)": 0.02, "rev-vdW-DF2": 0.0, "RPBE": 0.17}, {"member": "none", "note": "Its own record lists a doubt.", "r²SCAN+rVV10": 0.21, "HSE06-D3(BJ)": 0.21, "rev-vdW-DF2": 0.24, "RPBE": 0.24}], "agreement": {"margin": 0.03, "all methods but RPBE": {"on_each_member's_sign": {"agree": 1, "disagree": 0, "too_close_to_tell": 1}, "on_each_pair's_order": {"agree": 1, "disagree": 0}}, "all methods": {"on_each_member's_sign": {"agree": 1, "disagree": 0, "too_close_to_tell": 1}, "on_each_pair's_order": {"agree": 1, "disagree": 0}}, "HSE06-D3(BJ) against r²SCAN+rVV10": {"on_each_member's_sign": {"agree": 1, "disagree": 0, "too_close_to_tell": 1}, "on_each_pair's_order": {"agree": 1, "disagree": 0}, "mean_difference": -0.015, "mean_absolute_difference_as_percent_of_the_mean_size": 11.5, "mean_absolute_difference_in_changes_between_members_as_percent_of_their_mean_size": 18.8}, "rev-vdW-DF2 against r²SCAN+rVV10": {"on_each_member's_sign": {"agree": 1, "disagree": 0, "too_close_to_tell": 1}, "on_each_pair's_order": {"agree": 1, "disagree": 0}, "mean_difference": -0.01, "mean_absolute_difference_as_percent_of_the_mean_size": 30.8, "mean_absolute_difference_in_changes_between_members_as_percent_of_their_mean_size": 50.0}, "RPBE against r²SCAN+rVV10": {"on_each_member's_sign": {"agree": 2, "disagree": 0}, "on_each_pair's_order": {"agree": 1, "disagree": 0}, "mean_difference": 0.075, "mean_absolute_difference_as_percent_of_the_mean_size": 57.7, "mean_absolute_difference_in_changes_between_members_as_percent_of_their_mean_size": 56.3}}}, {"quantity": "the saddle's energy from the gas, in eV", "methods_and_checks": ["Plane-wave PAW DFT on slabs in the DFT code, with no zero-point terms. A learned potential proposed the structures, r²SCAN+rVV10 converged them, and any other method is a single point on those. This sort of step missed our check against measurements. Against 3 measured activation energies of hydrides' and HCl's sticking on Si(001) and Ge(001), with zero-point terms added and the lowest of our mechanisms for each, r²SCAN+rVV10 was off by 0.33 eV on average (98% of their mean size), and too low in each. On the same structures the error was 0.26 eV (77%) in HSE06-D3(BJ), 0.21 eV (62%) in rev-vdW-DF2, 0.19 eV (57%) in RPBE. An apparent activation energy of sticking is only a rough measure of the saddle's energy from the gas. RPBE has no dispersion term, so can put a state that dispersion binds, as it does a large adsorbed molecule, far too high. The methods' agreement is therefore also counted without it."], "members": [{"member": "H", "note": "Its own record lists a doubt.", "r²SCAN+rVV10": -0.3, "HSE06-D3(BJ)": -0.5, "rev-vdW-DF2": -0.48, "RPBE": 0.17}, {"member": "none", "note": "Its own record lists a doubt.", "r²SCAN+rVV10": -0.41, "HSE06-D3(BJ)": -0.63, "rev-vdW-DF2": -0.39, "RPBE": 0.24}], "agreement": {"margin": 0.03, "all methods but RPBE": {"on_each_member's_sign": {"agree": 2, "disagree": 0}, "on_each_pair's_order": {"agree": 0, "disagree": 1}}, "all methods": {"on_each_member's_sign": {"agree": 0, "disagree": 2}, "on_each_pair's_order": {"agree": 0, "disagree": 1}}, "HSE06-D3(BJ) against r²SCAN+rVV10": {"on_each_member's_sign": {"agree": 2, "disagree": 0}, "on_each_pair's_order": {"agree": 1, "disagree": 0}, "mean_difference": -0.21, "mean_absolute_difference_as_percent_of_the_mean_size": 59.2, "mean_absolute_difference_in_changes_between_members_as_percent_of_their_mean_size": 18.2}, "rev-vdW-DF2 against r²SCAN+rVV10": {"on_each_member's_sign": {"agree": 2, "disagree": 0}, "on_each_pair's_order": {"agree": 0, "disagree": 1}, "mean_difference": -0.08, "mean_absolute_difference_as_percent_of_the_mean_size": 28.2, "mean_absolute_difference_in_changes_between_members_as_percent_of_their_mean_size": 181.8}, "RPBE against r²SCAN+rVV10": {"on_each_member's_sign": {"agree": 0, "disagree": 2}, "on_each_pair's_order": {"agree": 0, "disagree": 1}, "mean_difference": 0.56, "mean_absolute_difference_as_percent_of_the_mean_size": 157.7, "mean_absolute_difference_in_changes_between_members_as_percent_of_their_mean_size": 163.6}}}, {"quantity": "the adsorption energy, in eV", "methods_and_checks": ["Plane-wave PAW DFT on slabs in the DFT code, with no zero-point terms. A learned potential proposed the structures, r²SCAN+rVV10 converged them, and any other method is a single point on those. This sort of step missed our check against measurements. Against 3 measured activation energies of hydrides' and HCl's sticking on Si(001) and Ge(001), with zero-point terms added and the lowest of our mechanisms for each, r²SCAN+rVV10 was off by 0.33 eV on average (98% of their mean size), and too low in each. On the same structures the error was 0.26 eV (77%) in HSE06-D3(BJ), 0.21 eV (62%) in rev-vdW-DF2, 0.19 eV (57%) in RPBE. An apparent activation energy of sticking is only a rough measure of the saddle's energy from the gas. RPBE has no dispersion term, so can put a state that dispersion binds, as it does a large adsorbed molecule, far too high. The methods' agreement is therefore also counted without it."], "members": [{"member": "H", "note": "Its own record lists a doubt.", "r²SCAN+rVV10": -0.35, "HSE06-D3(BJ)": -0.51, "rev-vdW-DF2": -0.4, "RPBE": 0.16}, {"member": "none", "note": "Its own record lists a doubt.", "r²SCAN+rVV10": -0.62, "HSE06-D3(BJ)": -0.84, "rev-vdW-DF2": -0.63, "RPBE": 0.16}], "agreement": {"margin": 0.03, "all methods but RPBE": {"on_each_member's_sign": {"agree": 2, "disagree": 0}, "on_each_pair's_order": {"agree": 1, "disagree": 0}}, "all methods": {"on_each_member's_sign": {"agree": 0, "disagree": 2}, "on_each_pair's_order": {"agree": 0, "disagree": 0, "too_close_to_tell": 1}}, "HSE06-D3(BJ) against r²SCAN+rVV10": {"on_each_member's_sign": {"agree": 2, "disagree": 0}, "on_each_pair's_order": {"agree": 1, "disagree": 0}, "mean_difference": -0.19, "mean_absolute_difference_as_percent_of_the_mean_size": 39.2, "mean_absolute_difference_in_changes_between_members_as_percent_of_their_mean_size": 22.2}, "rev-vdW-DF2 against r²SCAN+rVV10": {"on_each_member's_sign": {"agree": 2, "disagree": 0}, "on_each_pair's_order": {"agree": 1, "disagree": 0}, "mean_difference": -0.03, "mean_absolute_difference_as_percent_of_the_mean_size": 6.2, "mean_absolute_difference_in_changes_between_members_as_percent_of_their_mean_size": 14.8}, "RPBE against r²SCAN+rVV10": {"on_each_member's_sign": {"agree": 0, "disagree": 2}, "on_each_pair's_order": {"agree": 0, "disagree": 0, "too_close_to_tell": 1}, "mean_difference": 0.645, "mean_absolute_difference_as_percent_of_the_mean_size": 133.0, "mean_absolute_difference_in_changes_between_members_as_percent_of_their_mean_size": 100.0}}}, {"quantity": "the reaction energy, in eV", "methods_and_checks": ["Plane-wave PAW DFT on slabs in the DFT code, with no zero-point terms. A learned potential proposed the structures, r²SCAN+rVV10 converged them, and any other method is a single point on those. This sort of step missed our check against measurements. Against 3 measured activation energies of hydrides' and HCl's sticking on Si(001) and Ge(001), with zero-point terms added and the lowest of our mechanisms for each, r²SCAN+rVV10 was off by 0.33 eV on average (98% of their mean size), and too low in each. On the same structures the error was 0.26 eV (77%) in HSE06-D3(BJ), 0.21 eV (62%) in rev-vdW-DF2, 0.19 eV (57%) in RPBE. An apparent activation energy of sticking is only a rough measure of the saddle's energy from the gas. RPBE has no dispersion term, so can put a state that dispersion binds, as it does a large adsorbed molecule, far too high. The methods' agreement is therefore also counted without it."], "members": [{"member": "H", "note": "Its own record lists a doubt.", "r²SCAN+rVV10": -2.66, "HSE06-D3(BJ)": -2.85, "rev-vdW-DF2": -2.66, "RPBE": -1.99}, {"member": "none", "note": "Its own record lists a doubt.", "r²SCAN+rVV10": -2.69, "HSE06-D3(BJ)": -2.88, "rev-vdW-DF2": -2.46, "RPBE": -1.79}], "agreement": {"margin": 0.03, "all methods but RPBE": {"on_each_member's_sign": {"agree": 2, "disagree": 0}, "on_each_pair's_order": {"agree": 0, "disagree": 0, "too_close_to_tell": 1}}, "all methods": {"on_each_member's_sign": {"agree": 2, "disagree": 0}, "on_each_pair's_order": {"agree": 0, "disagree": 0, "too_close_to_tell": 1}}, "HSE06-D3(BJ) against r²SCAN+rVV10": {"on_each_member's_sign": {"agree": 2, "disagree": 0}, "on_each_pair's_order": {"agree": 0, "disagree": 0, "too_close_to_tell": 1}, "mean_difference": -0.19, "mean_absolute_difference_as_percent_of_the_mean_size": 7.1, "mean_absolute_difference_in_changes_between_members_as_percent_of_their_mean_size": null}, "rev-vdW-DF2 against r²SCAN+rVV10": {"on_each_member's_sign": {"agree": 2, "disagree": 0}, "on_each_pair's_order": {"agree": 0, "disagree": 0, "too_close_to_tell": 1}, "mean_difference": 0.115, "mean_absolute_difference_as_percent_of_the_mean_size": 4.3, "mean_absolute_difference_in_changes_between_members_as_percent_of_their_mean_size": null}, "RPBE against r²SCAN+rVV10": {"on_each_member's_sign": {"agree": 2, "disagree": 0}, "on_each_pair's_order": {"agree": 0, "disagree": 0, "too_close_to_tell": 1}, "mean_difference": 0.785, "mean_absolute_difference_as_percent_of_the_mean_size": 29.3, "mean_absolute_difference_in_changes_between_members_as_percent_of_their_mean_size": null}}}]}